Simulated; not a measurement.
{"formula": "Cs2ZrBr2F4", "space_group": "I4/mmm", "property": "effective masses", "method": {"name": "r²SCAN+rVV10 without spin–orbit coupling or phonons, as the bare bands' conductivity masses, averaged over each edge's carriers at 300 K", "program": "The DFT code and BoltzTraP2 26.3.1"}, "notes": ["A carrier's mass is the harmonic mean over directions.", "The distance to the next band is the least at one k-point, among the states within 0.1 eV of the edge.", "Coordinates of k are in the reciprocal axes of the conventional cell.", "The remaining notes are on the crystal's structure and ground state.", "The gap of a halide in r²SCAN+rVV10 is typically 25 to 35% too narrow, by our tests."], "caution": "Some of these results are doubtful; see the notes after them.", "values": {"electron_mass_mₑ": 10, "electron_masses_by_direction_mₑ": {"in the ab plane": 16, "along c": 5.6}, "electron_density_of_states_mass_mₑ": 25, "effective_density_of_conduction_states_at_300_K_per_cm3": 3.2e+21, "conduction_bottom_at": "near k = (0.06, 0, 0.28)", "distance_to_the_next_conduction_band_eV": 0.0, "hole_mass_mₑ": 1.1, "hole_masses_by_direction_mₑ": {"in the ab plane": 8.0, "along c": 0.39}, "hole_density_of_states_mass_mₑ": 4.8, "effective_density_of_valence_states_at_300_K_per_cm3": 2.7e+20, "valence_top_at": "Γ", "distance_to_the_next_valence_band_eV": 0.0}, "structure": {"cell": {"a": 7.185, "c": 8.925}, "sites": [["Cs", "4d", 0, 0.5, 0.25], ["Zr", "2a", 0, 0, 0], ["Br", "4e", 0, 0, 0.2982], ["F", "8h", 0.1964, 0.1964, 0]], "relaxed_in": "r²SCAN+rVV10", "starting_structure": "a calculated one from the Alexandria database"}, "ground_state": {"method": "r²SCAN+rVV10", "program": "dft", "energy_above_hull_meV_per_atom": 97, "magnetic_order": "none"}, "notes_on_the_results": {"notes": ["Two bands meet at the conduction bottom, to within 5 meV."], "on_the_method": {"known_error": "We have no test on bands as narrow as its electrons', whose masses depend strongly on the functional, and whose real carriers often hop as small polarons, while in our tests the holes' masses of nine semiconductors were 13% off HSE06's."}}, "run_times": {"this_property": ["r²SCAN+rVV10 single point with band energies, 2 runs (9 atoms, 75 k-points): 5 s (bands at 2 k-points) and 13 s (bands at 30 k-points) on 4 vCPUs (Intel Xeon).", "r²SCAN+rVV10 single point with band energies, 5 runs (9 atoms, 75 k-points): from 6 s (bands at 247 k-points) to 20 s (bands at 173 k-points) on 16 vCPUs, summing to 75 s.", "BoltzTraP2, band interpolation and Boltzmann transport (9 atoms, 7 bands, 659 irreducible k-points): 22 s on 4 vCPUs (AMD EPYC).", "Together these used 23 vCPU-minutes."]}}